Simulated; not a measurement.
{"formula": "KEuPSe4", "space_group": "P2_1/m", "property": "Mössbauer parameters", "of": {"nucleus": "151Eu"}, "method": {"name": "r²SCAN+rVV10", "program": "dft", "known_error": "In our tests its isomer shifts missed 26 measured ones by 1.3 mm/s on average, of a range of 14."}, "notes": ["The parameters are for atoms at rest. Velocities are for the γ ray of 21.54 keV. The coupling is eQVzz, for the ground level's tabulated quadrupole moment Q of +903 mb (Stone, IAEA, INDC(NDS)-0833, 2021).", "The isomer shift is against EuF₃, from the density at the nucleus by a straight line that is fitted to the measured shifts of 26 sites. It spreads the shifts of Eu(II) about half as widely again as they are measured. For Eu(III) it has held only in oxides and a fluoride. Beside Cl and Br, r²SCAN left that ion partly divalent, and its shift 4 mm/s too low. We haven't compared this nucleus's calculated couplings with measured ones.", "Spin–orbit coupling is left out, which can move the gradients at and beside Eu. In our tests it moved some heavy elements' by next to nothing, and Bi's in Bi₂Se₃ by over half.", "The gradients are those of the magnetic state, whose order, uneven filling of the orbitals or slight distortion can give a site a gradient or an asymmetry that the structure's symmetry forbids.", "The remaining notes are on the crystal's structure and ground state.", "r²SCAN can make the volume of a compound of divalent Eu 5% too small.", "r²SCAN puts europium's filled 4f states too high, so the real gap may be much wider than r²SCAN's.", "r²SCAN+rVV10 can choose the wrong magnetic order, or give one to a crystal that really has none."], "caution": "The crystal's structure or ground state is in some doubt; see the notes after the results.", "structure": {"cell": {"a": 6.797, "b": 6.902, "c": 8.912, "beta": 107.77}, "sites": [["K", "2e", 0.2266, 0.25, 0.4308], ["Eu", "2e", 0.2715, 0.25, 0.9512], ["P", "2e", 0.702, 0.25, 0.8044], ["Se", "2e", 0.8787, 0.25, 0.0586], ["Se", "2e", 0.9021, 0.25, 0.6514], ["Se", "4f", 0.4938, 0.5042, 0.7583]], "relaxed_in": "r²SCAN+rVV10", "starting_structure": "a measured one from the Crystallography Open Database"}, "values": {"sites": {"Eu": {"isomer_shift_mm_per_s": -12.2, "quadrupole_coupling_mm_per_s": -9.12, "Vzz_1e21_V_per_m2": -7.25, "asymmetry": 0.62, "Vzz_axis": "at 37° to its shortest bond (to Se)"}}}, "ground_state": {"method": "r²SCAN+rVV10", "program": "dft", "energy_above_hull_meV_per_atom": 13, "magnetic_order": "antiferromagnetic", "kind_of_order_is_decided_in_this_method": false}, "notes_on_the_results": {"notes": ["No hyperfine field is given, since in our tests at Eu and Gd its contact part was 3 to 8 times the whole measured field.", "The remaining notes are on the crystal's structure and ground state.", "The magnetic order is undecided, since the lowest states are too close to rank with confidence."]}, "run_times": {"this_property": ["r²SCAN+rVV10 single point with electric field gradients (28 atoms, 120 k-points, spin-polarised): 2.9 min on 16 vCPUs (AMD EPYC)."]}}